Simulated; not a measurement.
{"formula": "CsAg5Te3", "space_group": "P4_2/mnm", "property": "the band gap in LAK, TASK, mTASK or HLE17, semilocal stand-ins for a hybrid", "method": {"name": "a meta-GGA made for gaps, starting from the crystal as relaxed in r²SCAN+rVV10", "program": "VASP 6.6.1", "settings": {"functional": "TASK"}, "run_in": "TASK", "in_general": "Each meta-GGA is self-consistent on the ground state's structure and magnetic order, without spin–orbit coupling. Against measured gaps, our mean signed errors for s–p semiconductors and for insulators over 4.5 eV were: TASK +0.1 and −0.5 eV, mTASK +0.4 and +0.5, LAK −0.2 and −2.4, HLE17 −0.3 and −1.7, and r²SCAN −0.6 and −2.5. All were low for oxides with empty d shells, and TASK averaged −0.7 in oxides and fluorides. VASP gives the levels, and our own scripts find the band edges. Any check in GPAW calls Libxc through a wrapper of our own for LAK and HLE17, and makes some of its PAW files afresh."}, "structure": {"cell": {"a": 14.619, "c": 4.547}, "sites": [["Cs", "4f", 0.1114, 0.1114, 0], ["Ag", "4g", 0.1802, 0.8198, 0], ["Ag", "8i", 0.0143, 0.3977, 0], ["Ag", "8i", 0.211, 0.415, 0], ["Te", "4f", 0.3998, 0.3998, 0], ["Te", "8i", 0.1765, 0.6146, 0]], "relaxed_in": "r²SCAN+rVV10", "starting_structure": "a measured one from the Crystallography Open Database"}, "values": {"band_gap_in_TASK_in_eV": 0.53, "excess_of_the_least_direct_gap_over_the_band_gap_in_TASK_in_eV": 0}, "notes_on_the_results": {"notes": ["Band gap in TASK, by VASP, on the structure that r²SCAN+rVV10 gave: 0.53 eV, direct, at Γ.", "Band gap in r²SCAN+rVV10 itself, by our DFT code in the ground state: 0.17 eV, direct, at Γ."]}, "run_times": {"this_calculation": ["VASP, TASK ground state and band-edge search (36 atoms, 20 k-points): 81 min on 16 vCPUs (Intel Xeon)."]}}